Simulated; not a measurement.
{"formula": "NbFeSb", "space_group": "F-43m", "property": "relaxed structure and ground state", "method": {"name": "HSEsol", "program": "dft", "in_general": "The crystal is relaxed with density functional theory in a plane-wave PAW code, using HSEsol, a hybrid of PBEsol with a quarter of exact exchange at short range, with spin. DFT starts from a learned potential's guess (PET-MAD or PET-OMat) where that lies near the starting structure, and from the starting structure too where the guess goes far. A few collinear magnetic orders are tried wherever a moment survives, and the relaxation keeps the starting symmetry unless such an order lowers it. All this is at 0 K, for perfectly ordered crystals, without zero-point energy, spin–orbit coupling, a Hubbard U or long-range dispersion forces. Here r²SCAN relaxes each crystal first and searches its magnetic orders. HSEsol then relaxes it again on a coarser k-mesh, and its energy is corrected to the usual mesh by the change that r²SCAN shows between the two. In HSE06, where we tested it, that leaves an error of about 2 meV per atom in an insulator, and up to 20 in a metal. Where both functionals give a crystal no moments and a gap of over 0.15 eV, and r²SCAN shows that the coarser mesh displaces its structure, that is corrected in the same way.", "caveats": ["HSEsol keeps HSE06's screening length, which HSE06's authors chose partly by its agreement with 13 solids' measured band gaps, and this crystal may have been among them."]}, "structure": {"cell": {"a": 5.838}, "sites": [["Nb", "4a", 0, 0, 0], ["Fe", "4c", 0.25, 0.25, 0.25], ["Sb", "4b", 0.5, 0.5, 0.5]], "relaxed_in": "HSEsol", "starting_structure": "a calculated one from the Materials Project", "before_relaxation": {"space_group": "F-43m", "cell": {"a": 5.941}, "sites": [["Nb", "4a", 0, 0, 0], ["Fe", "4c", 0.25, 0.25, 0.25], ["Sb", "4b", 0.5, 0.5, 0.5]]}}, "values": {"volume_Å3_per_atom": 16.58, "density_g_per_cm3": 9.03, "formation_energy_eV_per_atom": -0.108, "band_gap_eV": 1.24, "least_direct_gap_eV": 2.19, "magnetic_order": "none"}, "notes_on_the_results": {"notes": ["Relaxed NbFeSb: space group F-43m, 3 atoms in the primitive cell, 16.58 Å³ per atom, 9.03 g/cm³", "Neighbours: Nb has 4 Fe at 2.53 Å and 6 Sb at 2.92 Å. Fe has 4 Sb at 2.53 Å and 4 Nb at 2.53 Å. Sb has 4 Fe at 2.53 Å and 6 Nb at 2.92 Å.", "Formation energy: −0.108 eV per atom, from bcc Nb (space group Im-3m), ferromagnetic bcc Fe (space group Im-3m) and rhombohedral Sb (space group R-3m).", "Magnetism: no moments. No lower state with moments came from a search in r²SCAN, or from a start with high spins in HSEsol.", "r²SCAN had relaxed the crystal to 17.33 Å³ per atom.", "Band gap (HSEsol): 1.24 eV, indirect, from L to X. The least direct gap is 2.19 eV, at X. On this structure r²SCAN's gap is 0.75 eV, and its least direct gap is 1.48 eV."]}, "run_times": {"this_calculation": ["r²SCAN single point, 5 runs (3 atoms): from 5 s (1,024 k-points) to 7 s (6×6×6 k-mesh, spin-polarised) on 4 vCPUs, summing to 28 s.", "r²SCAN relaxation (3 atoms, 7×7×7 k-mesh, 4 steps): 7 s on 4 vCPUs (AMD EPYC).", "HSEsol single point, 3 runs (3 atoms, 6×6×6 k-mesh): from 15 s to 1.9 min (spin-polarised) on 16 vCPUs (AMD EPYC), summing to 2.7 min.", "HSEsol relaxation (3 atoms, 6×6×6 k-mesh, 5 steps): 26 s on 16 vCPUs (AMD EPYC).", "r²SCAN single point with band energies, 2 runs (3 atoms, 432 k-points): 4 s (bands at 19 k-points) and 6 s (bands at 96 k-points) on 4 vCPUs (AMD EPYC).", "HSEsol single point with band energies (3 atoms, 7×7×7 k-mesh, bands at 4 k-points): 19 s on 16 vCPUs (AMD EPYC).", "Together these used 58 vCPU-minutes."]}}